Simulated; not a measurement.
{"series": "Mo((CH3)3CN)2(N(CH3)2)2* → Mo((CH3)3CN)2(N(CH3)2)* + N(CH3)2* on Mo(321)", "what_changes": "the layer that covers the face", "about": "These values are gathered from the members' own records, and the series may have further members that aren't given here. A pair of members is compared in the methods that have both. The methods disagree on it if two put it in opposite orders, each by more than any stated margin, and it's otherwise too close to tell if one is within that margin. Signs are counted likewise. A percentage is null where the mean size is within the margin. Agreement between methods doesn't show that they're right.", "quantities": [{"quantity": "the top above the free molecule, in eV", "methods_and_checks": ["Plane-wave PAW DFT. rev-vdW-DF2 made the structures and vibrations, from starts that learned potentials proposed, and r²SCAN+rVV10, optB88-vdW and RPBE are single points on those structures. optB88-vdW is close kin to rev-vdW-DF2, so their agreement shows little. RPBE has no dispersion, so it binds large fragments too weakly, to the slab and to each other. A star marks what is adsorbed. Energies are electronic, with no zero-point energy unless they say so. PET-MAD ran with D3 dispersion. A covered cell keeps its whole layer, and no barrier to getting through that is counted. Against 15 barriers of small molecules on Ru, Rh, Ir and NiAl, derived from measurements (three are those of functionals that match molecular beams, one of them RPBE), the mean absolute error was 0.41 eV (46% of the mean size) in rev-vdW-DF2, 0.50 (55%) in r²SCAN+rVV10, 0.35 (39%) in optB88-vdW and 0.16 (18%) in RPBE. On average rev-vdW-DF2 put the 7 from the gas 0.56 eV (77%) too low, the 5 splittings on the surface 0.29 eV (31%) too low and the 3 recombinations 0.28 eV (22%) too high. In rev-vdW-DF2, 29 differences between them of over 0.2 eV (0.87 on average) were 58% off, and 86% had the right sign. So rev-vdW-DF2 missed our pass mark (0.2 eV and 25%, with differences under 50% off and 85% right in sign). RPBE met it. Trends between faces are barely tested. No measured case had a halogen, a precursor or a large ligand, or was on Mo or a silicide. That check is of clean faces. Among spectators only two values were checked, water's binding among O on Ru and CO's barrier to burning among O on Rh (with 0.44 of a layer, against the measured 0.5), and the mean absolute error was 0.18 eV (20% of the mean size) in rev-vdW-DF2, 0.33 (37%) in r²SCAN+rVV10, 0.18 (21%) in optB88-vdW and 0.27 (30%) in RPBE. These are too few for a pass."], "members": [{"member": "(CH3)3CN*, 3 in the cell, or 1.8 a nm²", "note": "Its own record lists doubts.", "rev-vdW-DF2": -3.24, "r²SCAN+rVV10": -4.03, "optB88-vdW": -3.39, "RPBE": 2.16}, {"member": "N(CH3)2*, 5 in the cell, or 3.0 a nm²", "note": "Its own record lists doubts.", "rev-vdW-DF2": 0.42, "r²SCAN+rVV10": -0.12, "optB88-vdW": 0.32, "RPBE": 6.61}, {"member": "Al*, 9 in the cell, or 5.4 a nm²", "note": "Its own record lists doubts.", "rev-vdW-DF2": -2.86, "r²SCAN+rVV10": -3.3, "optB88-vdW": -2.93, "RPBE": 0.94}, {"member": "CH3*, 9 in the cell, or 5.4 a nm²", "note": "Its own record lists doubts. ", "rev-vdW-DF2": -0.94, "r²SCAN+rVV10": -1.42, "optB88-vdW": -1.04, "RPBE": 4.32}, {"member": "CO*, 9 in the cell, or 5.4 a nm²", "note": "Its own record lists doubts.", "rev-vdW-DF2": -2.73, "r²SCAN+rVV10": -3.16, "optB88-vdW": -2.85, "RPBE": 2.44}, {"member": "Si*, 9 in the cell, or 5.4 a nm²", "note": "Its own record lists doubts.", "rev-vdW-DF2": -2.81, "r²SCAN+rVV10": -3.28, "optB88-vdW": -2.85, "RPBE": 1.13}, {"member": "H*, 13 in the cell, or 7.8 a nm²", "note": "Its own record lists doubts.", "rev-vdW-DF2": -3.74, "r²SCAN+rVV10": -4.39, "optB88-vdW": -3.6, "RPBE": 0.95}, {"member": "O*, 13 in the cell, or 7.8 a nm²", "note": "Its own record lists doubts. ", "rev-vdW-DF2": -2.07, "r²SCAN+rVV10": -2.67, "optB88-vdW": -2.38, "RPBE": 2.08}, {"member": "NH*, 15 in the cell, or 9.0 a nm²", "note": "Its own record lists doubts. ", "rev-vdW-DF2": -1.74, "r²SCAN+rVV10": -2.12, "optB88-vdW": -2.04, "RPBE": 1.33}, {"member": "B*, 27 in the cell, or 16.2 a nm²", "note": "Its own record lists doubts.", "rev-vdW-DF2": -4.01, "r²SCAN+rVV10": -4.17, "optB88-vdW": -4.02, "RPBE": -0.47}], "agreement": {"margin": 0.05, "all methods but RPBE": {"on_each_member's_sign": {"agree": 9, "disagree": 1}, "on_each_pair's_order": {"agree": 42, "disagree": 1, "too_close_to_tell": 2}}, "all methods": {"on_each_member's_sign": {"agree": 1, "disagree": 9}, "on_each_pair's_order": {"agree": 34, "disagree": 8, "too_close_to_tell": 3}}, "r²SCAN+rVV10 against rev-vdW-DF2": {"on_each_member's_sign": {"agree": 9, "disagree": 1}, "on_each_pair's_order": {"agree": 43, "disagree": 1, "too_close_to_tell": 1}, "mean_difference": -0.494, "mean_absolute_difference_as_percent_of_the_mean_size": 20.1, "mean_absolute_difference_in_changes_between_members_as_percent_of_their_mean_size": 12.6}, "optB88-vdW against rev-vdW-DF2": {"on_each_member's_sign": {"agree": 10, "disagree": 0}, "on_each_pair's_order": {"agree": 43, "disagree": 0, "too_close_to_tell": 2}, "mean_difference": -0.106, "mean_absolute_difference_as_percent_of_the_mean_size": 5.5, "mean_absolute_difference_in_changes_between_members_as_percent_of_their_mean_size": 9.8}, "RPBE against rev-vdW-DF2": {"on_each_member's_sign": {"agree": 2, "disagree": 8}, "on_each_pair's_order": {"agree": 36, "disagree": 7, "too_close_to_tell": 2}, "mean_difference": 4.52, "mean_absolute_difference_as_percent_of_the_mean_size": 184.1, "mean_absolute_difference_in_changes_between_members_as_percent_of_their_mean_size": 75.8}}}]}